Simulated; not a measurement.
{"series": "A metal's adatom takes a ligand from the terrace and desorbs (the metal and its face: Al on Al(111); the element that it takes: I; its other ligands, which are O atoms: 0; the atoms of that element on the cell's terrace: 1)", "what_changes": "the atoms of that element that it already has", "about": "These values are gathered from the members' own records, and the series may have further members that aren't given here. A pair of members is compared in the methods that have both. The methods disagree on it if two put it in opposite orders, each by more than any stated margin, and it's otherwise too close to tell if one is within that margin. Signs are counted likewise. A percentage is null where the mean size is within the margin. Agreement between methods doesn't show that they're right.", "quantities": [{"quantity": "the barrier to the ligand's uptake, from the lowest earlier minimum, in eV", "methods_and_checks": ["Plane-wave PAW DFT on slabs in the DFT code, with no zero-point terms. A learned potential proposed the structures, r²SCAN+rVV10 converged them, and any other method is a single point on those. This sort of step hasn't been checked against measurements. In a related check of 14 measured bonds of H, O, Cl and I atoms to metals, r²SCAN+rVV10 overbound by a mean 12% (28% in the four with a halogen), where RPBE erred by 5%. RPBE has no dispersion term, so can put a state that dispersion binds, as it does a large adsorbed molecule, far too high. The methods' agreement is therefore also counted without it. Each member's path starts from just one arrangement. So a difference of several tenths of an eV, or as much as a barrier itself, may only reflect the side from which the ligand comes, or a missed path."], "members": [{"member": "1", "note": "Its own record lists a doubt. The barrier's saddle is that of the approach across the terrace, with the new bond's atoms still 4.2 Å apart.", "r²SCAN+rVV10": 0.01, "rev-vdW-DF2": 0.01, "RPBE": 0.02}, {"member": "2", "note": "The barrier counts from before a move of 1.4 Å to the path's start, whose own saddle wasn't located.", "r²SCAN+rVV10": 0.03, "rev-vdW-DF2": 0.01, "RPBE": 0.06}], "agreement": {"margin": 0.03, "all methods but RPBE": {"on_each_member's_sign": {"agree": 0, "disagree": 0, "too_close_to_tell": 2}, "on_each_pair's_order": {"agree": 0, "disagree": 0, "too_close_to_tell": 1}}, "all methods": {"on_each_member's_sign": {"agree": 0, "disagree": 0, "too_close_to_tell": 2}, "on_each_pair's_order": {"agree": 0, "disagree": 0, "too_close_to_tell": 1}}, "rev-vdW-DF2 against r²SCAN+rVV10": {"on_each_member's_sign": {"agree": 0, "disagree": 0, "too_close_to_tell": 2}, "on_each_pair's_order": {"agree": 0, "disagree": 0, "too_close_to_tell": 1}, "mean_difference": -0.01, "mean_absolute_difference_as_percent_of_the_mean_size": null, "mean_absolute_difference_in_changes_between_members_as_percent_of_their_mean_size": null}, "RPBE against r²SCAN+rVV10": {"on_each_member's_sign": {"agree": 0, "disagree": 0, "too_close_to_tell": 2}, "on_each_pair's_order": {"agree": 0, "disagree": 0, "too_close_to_tell": 1}, "mean_difference": 0.02, "mean_absolute_difference_as_percent_of_the_mean_size": null, "mean_absolute_difference_in_changes_between_members_as_percent_of_their_mean_size": null}}}, {"quantity": "the reaction energy of the ligand's uptake, to the lowest adsorbed product found, in eV", "methods_and_checks": ["Plane-wave PAW DFT on slabs in the DFT code, with no zero-point terms. A learned potential proposed the structures, r²SCAN+rVV10 converged them, and any other method is a single point on those. This sort of step hasn't been checked against measurements. In a related check of 14 measured bonds of H, O, Cl and I atoms to metals, r²SCAN+rVV10 overbound by a mean 12% (28% in the four with a halogen), where RPBE erred by 5%. RPBE has no dispersion term, so can put a state that dispersion binds, as it does a large adsorbed molecule, far too high. The methods' agreement is therefore also counted without it."], "members": [{"member": "1", "note": "Its own record lists a doubt.", "r²SCAN+rVV10": -0.29, "rev-vdW-DF2": -0.26, "RPBE": -0.22}, {"member": "2", "r²SCAN+rVV10": -0.24, "rev-vdW-DF2": -0.23, "RPBE": -0.16}], "agreement": {"margin": 0.03, "all methods but RPBE": {"on_each_member's_sign": {"agree": 2, "disagree": 0}, "on_each_pair's_order": {"agree": 0, "disagree": 0, "too_close_to_tell": 1}}, "all methods": {"on_each_member's_sign": {"agree": 2, "disagree": 0}, "on_each_pair's_order": {"agree": 0, "disagree": 0, "too_close_to_tell": 1}}, "rev-vdW-DF2 against r²SCAN+rVV10": {"on_each_member's_sign": {"agree": 2, "disagree": 0}, "on_each_pair's_order": {"agree": 0, "disagree": 0, "too_close_to_tell": 1}, "mean_difference": 0.02, "mean_absolute_difference_as_percent_of_the_mean_size": 7.5, "mean_absolute_difference_in_changes_between_members_as_percent_of_their_mean_size": 40.0}, "RPBE against r²SCAN+rVV10": {"on_each_member's_sign": {"agree": 2, "disagree": 0}, "on_each_pair's_order": {"agree": 1, "disagree": 0}, "mean_difference": 0.075, "mean_absolute_difference_as_percent_of_the_mean_size": 28.3, "mean_absolute_difference_in_changes_between_members_as_percent_of_their_mean_size": 20.0}}}, {"quantity": "the desorption energy of the lowest adsorbed product found, in eV", "methods_and_checks": ["Plane-wave PAW DFT on slabs in the DFT code, with no zero-point terms. A learned potential proposed the structures, r²SCAN+rVV10 converged them, and any other method is a single point on those. This sort of step hasn't been checked against measurements. In a related check of 14 measured bonds of H, O, Cl and I atoms to metals, r²SCAN+rVV10 overbound by a mean 12% (28% in the four with a halogen), where RPBE erred by 5%. RPBE has no dispersion term, so can put a state that dispersion binds, as it does a large adsorbed molecule, far too high. The methods' agreement is therefore also counted without it."], "members": [{"member": "1", "note": "Its own record lists a doubt.", "r²SCAN+rVV10": 2.43, "rev-vdW-DF2": 2.38, "RPBE": 1.63}, {"member": "2", "r²SCAN+rVV10": 1.72, "rev-vdW-DF2": 1.8, "RPBE": 0.66}], "agreement": {"margin": 0.03, "all methods but RPBE": {"on_each_member's_sign": {"agree": 2, "disagree": 0}, "on_each_pair's_order": {"agree": 1, "disagree": 0}}, "all methods": {"on_each_member's_sign": {"agree": 2, "disagree": 0}, "on_each_pair's_order": {"agree": 1, "disagree": 0}}, "rev-vdW-DF2 against r²SCAN+rVV10": {"on_each_member's_sign": {"agree": 2, "disagree": 0}, "on_each_pair's_order": {"agree": 1, "disagree": 0}, "mean_difference": 0.015, "mean_absolute_difference_as_percent_of_the_mean_size": 3.1, "mean_absolute_difference_in_changes_between_members_as_percent_of_their_mean_size": 18.3}, "RPBE against r²SCAN+rVV10": {"on_each_member's_sign": {"agree": 2, "disagree": 0}, "on_each_pair's_order": {"agree": 1, "disagree": 0}, "mean_difference": -0.93, "mean_absolute_difference_as_percent_of_the_mean_size": 44.8, "mean_absolute_difference_in_changes_between_members_as_percent_of_their_mean_size": 36.6}}}, {"quantity": "the reaction energy, to the product in the gas, in eV", "methods_and_checks": ["Plane-wave PAW DFT on slabs in the DFT code, with no zero-point terms. A learned potential proposed the structures, r²SCAN+rVV10 converged them, and any other method is a single point on those. This sort of step hasn't been checked against measurements. In a related check of 14 measured bonds of H, O, Cl and I atoms to metals, r²SCAN+rVV10 overbound by a mean 12% (28% in the four with a halogen), where RPBE erred by 5%. RPBE has no dispersion term, so can put a state that dispersion binds, as it does a large adsorbed molecule, far too high. The methods' agreement is therefore also counted without it."], "members": [{"member": "1", "note": "Its own record lists a doubt.", "r²SCAN+rVV10": 2.14, "rev-vdW-DF2": 2.11, "RPBE": 1.41}, {"member": "2", "r²SCAN+rVV10": 1.48, "rev-vdW-DF2": 1.57, "RPBE": 0.51}], "agreement": {"margin": 0.03, "all methods but RPBE": {"on_each_member's_sign": {"agree": 2, "disagree": 0}, "on_each_pair's_order": {"agree": 1, "disagree": 0}}, "all methods": {"on_each_member's_sign": {"agree": 2, "disagree": 0}, "on_each_pair's_order": {"agree": 1, "disagree": 0}}, "rev-vdW-DF2 against r²SCAN+rVV10": {"on_each_member's_sign": {"agree": 2, "disagree": 0}, "on_each_pair's_order": {"agree": 1, "disagree": 0}, "mean_difference": 0.03, "mean_absolute_difference_as_percent_of_the_mean_size": 3.3, "mean_absolute_difference_in_changes_between_members_as_percent_of_their_mean_size": 18.2}, "RPBE against r²SCAN+rVV10": {"on_each_member's_sign": {"agree": 2, "disagree": 0}, "on_each_pair's_order": {"agree": 1, "disagree": 0}, "mean_difference": -0.85, "mean_absolute_difference_as_percent_of_the_mean_size": 47.0, "mean_absolute_difference_in_changes_between_members_as_percent_of_their_mean_size": 36.4}}}]}